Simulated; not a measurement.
{"formula": "Mg3HgS4", "space_group": "Pmn2_1", "property": "electronic permittivity and Born charges", "method": {"name": "HSE06 perturbation theory, with the ions held, on the structure from r²SCAN", "program": "dft", "known_error": "In our tests of HSE06 on 19 crystals without moments, the electronic permittivity was typically 2% from the measured one, and at worst 35% too low."}, "notes": ["The indices and the reflectance, at normal incidence, hold well below the gap and above the vibrations, and the polarisability is by Clausius and Mossotti's relation. A single permittivity is a mean over directions, and the single index and the reflectance follow from the mean electronic permittivity. The principal indices are listed lowest first, and the birefringence is their spread.", "Tensors have x along a and y in the plane of a and b, and a Born tensor is that of the atom at its site's listed position, with a row for each direction of the field. An element's sites are numbered in the structure's order.", "The structure's stability wasn't tested in HSE06.", "The values leave out spin–orbit coupling.", "The remaining notes are on the crystal's structure and ground state.", "The gap in r²SCAN is typically 20 to 30% too narrow, by our tests."], "values": {"electronic_permittivity": 4.4, "refractive_index": 2.1, "principal_refractive_indices": [2.084, 2.101, 2.111], "birefringence": 0.027, "reflectance_below_the_gap": 0.126, "electronic_polarisability_Å3_per_formula_unit": 23.8, "electronic_permittivity_tensor": [[4.41, 0, 0], [0, 4.34, 0], [0, 0, 4.46]], "born_charges_e": [{"site": "Mg1", "mean": 1.93, "tensor": [[2.06, 0, 0], [0, 1.75, 0.16], [0, -0.29, 1.97]]}, {"site": "Mg2", "mean": 1.96, "tensor": [[1.85, -0.14, 0.24], [0.28, 2.04, -0.07], [-0.25, 0.16, 1.99]]}, {"site": "Hg", "mean": 2.3, "tensor": [[2.31, 0, 0], [0, 2.21, 0.02], [0, 0.02, 2.39]]}, {"site": "S1", "mean": -2.01, "tensor": [[-1.86, 0, 0], [0, -2.14, -0.12], [0, -0.03, -2.04]]}, {"site": "S2", "mean": -2.0, "tensor": [[-1.88, 0, 0], [0, -1.87, 0], [0, -0.01, -2.25]]}, {"site": "S3", "mean": -2.07, "tensor": [[-2.17, 0.18, 0.09], [-0.02, -2.01, -0.06], [0.07, -0.01, -2.03]]}]}, "structure": {"cell": {"a": 8.114, "b": 7.025, "c": 6.585}, "sites": [["Mg", "2a", 0, 0.1684, 0], ["Mg", "4b", 0.2501, 0.6662, 0.0005], ["Hg", "2a", 0, 0.8333, 0.4975], ["S", "2a", 0, 0.1791, 0.6277], ["S", "2a", 0, 0.8351, 0.1064], ["S", "4b", 0.2413, 0.3389, 0.1282]], "relaxed_in": "r²SCAN", "starting_structure": "a calculated one from the Alexandria database"}, "ground_state": {"method": "r²SCAN", "program": "dft", "energy_above_hull_meV_per_atom": 29, "magnetic_order": "none"}, "run_times": {"this_property": ["HSE06 single point (16 atoms, 3×3×3 k-mesh): 30 s on 16 vCPUs (AMD EPYC).", "HSE06 DFPT permittivity and Born charges with their ground state (16 atoms, 3×3×3 k-mesh, 6×6×6 k-mesh for the field's response in a reduced basis, 2×2×2 k-mesh for the exact exchange in that response): 35 min on 32 vCPUs (AMD EPYC).", "Together these used 19 vCPU-hours."]}}